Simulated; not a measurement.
{"material": "amorphous SiO₂/largely crystalline HfO₂ with an oxide layer of Nd", "family": "dipole layers between amorphous silica and largely crystalline hafnia", "design": {"dopant": "Nd", "codopant": null, "share": 50}, "added_cations_1e14_per_cm2": {"Nd": 7.26}, "method": "Learned potentials made this structure. NEP89 quenched the two films, and PET-MAD relaxed them, and then, with every mass set to 25 u, melted the middle of the stack at 5000 K, held it at 3200 K for 4.5 ps, cooled it to 1400 K in 9 ps and then to 100 K, and relaxed it. r²SCAN in our DFT code at 500 eV (PAW, Γ point, dipole correction) then relaxed it for up to 12 steps, towards 0.12 eV/Å. Atoms tagged 0 stayed where the potentials put them, and those tagged 2 moved as one body. The undoped stacks' and crystalline oxides' values were calculated beforehand in our DFT code, with the same PAW files. A threshold shift is the vacuum step of a blank, which is the same stack with a layer of HfO₂, less this stack's. The learned potential is poor for open 4f shells, so it melted La in place of Nd, and only the DFT relaxation tells the two apart. There Nd is trivalent, with its 4f electrons held in the core, so their levels are left out of the gap.", "check_against_measurements": "This method missed its check: for six elements, differences between mean shifts were 0.32 V off, where 0.25 was allowed and predicting no change gives 0.44. That supports a large change's direction, and not its size. The other quantities are unchecked. No measured shift was compared for Nd.", "limits": "There is no silicon channel, gate metal or fixed charge, and the layer was put at the interface by hand. The potentials have no explicit long-range electrostatics. PET-MAD's energies favour large dipoles more than r²SCAN's do, so it probably exaggerates differences between layers. The slab's free faces can set its gap. The melt's height is fixed by an assumed volume for each oxide, which the added thickness mostly repeats.", "note": "This is one small glass. Its step scatters from glass to glass by 0.6 to 1.2 V, depending on the layer, so only the mean of many is a prediction. A state's shares are as our DFT code divides it among the atoms, and another division would give other shares.", "caution": "Some of these results are doubtful; see the notes after them.", "zero_of_the_shifts": "The blank only adds HfO₂ to HfO₂, which should shift nothing, yet its vacuum step lies 0.26 ± 0.05 V from that of the stack with no layer, for an unknown cause. So the zero of these shifts is unsure by about that much, and those from the blank were mostly more negative than the measured ones.", "threshold_shift_of_all_cells_V": {"mean": -0.508, "standard_error": 0.069, "cells": 127, "mean_from_the_stack_with_no_layer": -0.242}, "r2SCAN": {"vacuum_step_hafnia_less_silica_eV": -2.131, "slab_gap_eV": 3.816, "highest_filled_state_shares": {"Si": 0.0, "O": 0.94, "Hf": 0.02, "Nd": 0.03}, "lowest_empty_state_shares": {"Si": 0.01, "O": 0.51, "Hf": 0.35, "Nd": 0.14}, "threshold_shift_V": 0.156, "largest_force_left_eV_per_angstrom": 0.101, "dopants": {"Nd": {"effective_coordination_number": 5.42, "oxygen_bond_angstrom": 2.394, "share_of_its_oxygens_on_Si": 0.55, "share_of_its_oxygens_on_Hf": 0.45}}, "Si_O_Si_bridges": 40, "oxygens_on_one_Si": 16, "O_O_bonds": 0}, "structure_from_the_learned_potentials": {"cell_angstrom": [10.5, 10.5, 30.0], "elements": "Si Si O O O Si O Si Si O O Si O O Si O O O O O O Si O O Si Si Si Si O O O Si O O O O Si O Si O O O O O Si O O O Si O O Si O Si O O Si O O O Si O Si O O O O O Si O Si O O O O Hf O Hf O Hf O O Hf O Hf Hf O O Hf O O O Hf O Hf O Hf O O O Hf O Hf O Hf Hf O Hf O O O O O O O O O O O O Hf O O O O Hf Hf O O Hf O O O Hf Hf Hf O Hf O O Hf O O O O Nd Nd O O O O O O O O Nd Nd Nd Nd O O Nd Nd O", "tags": "01101100010001111011011010111101100111011111110010010011101000001100010021211111222212222112121221111122111221211121212122121212122221222111221111111111111111111111", "positions_angstrom": [[5.265, 9.789, 6.502], [7.483, 5.812, 9.542], [1.126, 7.659, 13.039], [4.364, 3.748, 6.906], [8.577, 5.2, 10.694], [1.434, 6.035, 12.661], [2.082, 4.79, 7.557], [4.171, 7.804, 8.515], [0.012, 1.104, 7.228], [2.644, 8.746, 17.119], [4.382, 6.175, 8.234], [0.307, 8.926, 6.237], [2.952, 1.602, 7.711], [8.71, 2.298, 13.359], [8.926, 9.42, 11.301], [3.277, 7.824, 14.367], [6.106, 0.95, 12.86], [5.263, 8.869, 7.879], [10.0, 3.01, 11.224], [9.694, 0.344, 11.632], [6.665, 4.502, 9.027], [3.693, 9.773, 10.733], [1.811, 2.93, 9.456], [0.81, 10.486, 6.34], [9.869, 1.816, 12.32], [8.231, 9.89, 6.474], [2.31, 8.778, 13.437], [6.436, 0.661, 11.295], [3.021, 6.096, 12.343], [3.19, 1.784, 14.025], [0.596, 0.721, 8.726], [4.085, 9.523, 17.1], [0.781, 1.753, 13.086], [3.448, 6.298, 5.866], [4.139, 8.991, 5.575], [7.4, 9.89, 11.077], [1.723, 1.22, 14.302], [5.371, 3.747, 11.339], [2.056, 1.378, 9.044], [3.127, 9.397, 12.214], [9.39, 8.498, 10.024], [1.588, 9.989, 14.254], [6.666, 6.823, 10.433], [5.363, 7.397, 12.933], [10.04, 4.495, 10.617], [4.34, 5.399, 14.484], [1.498, 8.148, 5.446], [10.365, 4.466, 9.033], [8.017, 3.094, 14.623], [6.758, 9.815, 5.815], [2.825, 8.132, 7.656], [6.098, 3.238, 9.991], [8.307, 6.558, 8.326], [2.994, 7.885, 6.049], [3.853, 8.326, 10.009], [2.638, 0.328, 10.104], [4.101, 6.629, 13.47], [8.932, 0.849, 6.865], [8.954, 8.441, 12.583], [9.318, 9.075, 5.548], [3.603, 5.219, 7.126], [0.397, 2.699, 7.118], [4.455, 2.186, 7.513], [5.073, 0.924, 6.676], [7.569, 7.723, 14.854], [0.544, 5.504, 11.429], [5.297, 2.321, 8.912], [10.45, 8.149, 7.655], [1.056, 3.74, 8.227], [5.038, 0.119, 10.69], [9.045, 8.014, 8.485], [8.076, 9.159, 7.907], [2.163, 5.689, 24.494], [4.548, 0.198, 16.153], [9.158, 5.689, 24.491], [9.182, 8.568, 19.098], [7.387, 9.8, 18.977], [3.956, 5.831, 20.432], [7.908, 1.92, 18.58], [7.458, 0.732, 20.363], [9.152, 2.88, 24.55], [2.157, 0.438, 24.5], [0.409, 1.73, 24.128], [0.413, 0.477, 22.545], [0.405, 4.355, 15.619], [9.165, 9.568, 23.031], [9.163, 0.44, 24.502], [0.409, 3.203, 22.742], [3.91, 6.979, 24.127], [9.196, 1.881, 20.79], [8.66, 10.452, 15.077], [5.66, 8.129, 24.554], [7.373, 5.881, 20.418], [5.656, 0.438, 24.487], [2.116, 8.524, 19.192], [7.418, 0.472, 22.544], [2.161, 4.316, 23.023], [9.112, 7.093, 20.609], [2.094, 4.544, 20.812], [2.451, 1.86, 19.988], [9.175, 3.346, 19.385], [4.082, 9.978, 18.766], [9.156, 4.314, 23.025], [7.396, 5.725, 22.544], [0.39, 6.086, 20.484], [4.014, 0.665, 20.474], [0.213, 4.72, 18.98], [5.653, 4.319, 23.027], [2.163, 2.881, 24.551], [5.691, 7.079, 20.657], [2.16, 8.131, 24.553], [3.877, 7.283, 18.942], [2.187, 9.878, 20.823], [5.627, 1.759, 20.092], [7.415, 8.449, 22.742], [0.286, 2.196, 18.757], [5.656, 5.687, 24.505], [9.238, 9.877, 20.812], [3.898, 0.47, 22.539], [9.259, 8.79, 17.127], [5.661, 9.56, 23.024], [5.653, 2.879, 24.551], [0.473, 7.442, 18.894], [3.911, 8.445, 22.734], [9.177, 3.229, 15.821], [3.905, 1.73, 24.12], [1.917, 3.605, 18.949], [3.907, 3.193, 22.726], [5.678, 4.594, 20.83], [7.41, 6.978, 24.129], [0.413, 8.449, 22.732], [0.415, 5.726, 22.54], [7.403, 3.199, 22.732], [0.455, 0.762, 20.391], [0.413, 6.983, 24.122], [2.162, 9.567, 23.025], [3.915, 5.722, 22.543], [5.774, 8.462, 19.201], [3.755, 4.507, 18.811], [9.093, 4.592, 20.972], [7.406, 1.732, 24.123], [9.165, 8.129, 24.554], [7.672, 4.612, 18.775], [5.64, 9.794, 20.888], [7.063, 1.993, 10.566], [6.457, 10.099, 14.757], [7.653, 6.218, 16.538], [5.315, 8.402, 17.097], [7.409, 7.271, 18.761], [1.897, 4.292, 16.935], [0.429, 10.002, 18.859], [2.177, 7.092, 20.709], [6.718, 2.307, 15.223], [9.978, 6.002, 15.965], [1.009, 1.691, 15.678], [7.399, 6.556, 12.598], [3.676, 6.142, 16.712], [5.859, 3.249, 18.149], [4.968, 3.081, 13.525], [1.142, 5.076, 13.931], [5.644, 5.157, 16.946], [9.671, 0.807, 16.891], [9.775, 8.405, 14.861], [7.555, 4.586, 14.174]]}, "structure_after_r2SCAN": {"cell_angstrom": [10.5, 10.5, 30.0], "elements": "Si Si O O O Si O Si Si O O Si O O Si O O O O O O Si O O Si Si Si Si O O O Si O O O O Si O Si O O O O O Si O O O Si O O Si O Si O O Si O O O Si O Si O O O O O Si O Si O O O O Hf O Hf O Hf O O Hf O Hf Hf O O Hf O O O Hf O Hf O Hf O O O Hf O Hf O Hf Hf O Hf O O O O O O O O O O O O Hf O O O O Hf Hf O O Hf O O O Hf Hf Hf O Hf O O Hf O O O O Nd Nd O O O O O O O O Nd Nd Nd Nd O O Nd Nd O", "tags": "01101100010001111011011010111101100111011111110010010011101000001100010021211111222212222112121221111122111221211121212122121212122221222111221111111111111111111111", "positions_angstrom": [[5.265, 9.789, 6.502], [7.49, 5.808, 9.536], [1.253, 7.625, 13.01], [4.364, 3.748, 6.906], [8.62, 5.229, 10.695], [1.653, 6.034, 12.514], [2.082, 4.79, 7.557], [4.171, 7.804, 8.515], [0.012, 1.104, 7.228], [3.056, 8.589, 16.834], [4.382, 6.175, 8.234], [0.307, 8.926, 6.237], [2.952, 1.602, 7.711], [9.022, 2.195, 13.463], [8.911, 9.411, 11.223], [3.431, 7.761, 14.272], [6.328, 0.934, 12.824], [5.263, 8.869, 7.879], [10.024, 3.051, 11.25], [9.675, 0.329, 11.558], [6.665, 4.502, 9.027], [3.734, 9.807, 10.715], [1.811, 2.93, 9.459], [0.81, 10.486, 6.34], [10.008, 1.765, 12.238], [8.231, 9.89, 6.474], [2.435, 8.759, 13.422], [6.507, 0.672, 11.231], [3.213, 6.27, 12.114], [3.35, 1.787, 13.908], [0.596, 0.721, 8.726], [4.473, 9.385, 16.744], [1.015, 1.582, 12.768], [3.448, 6.298, 5.866], [4.139, 8.991, 5.575], [7.402, 9.873, 10.923], [1.882, 1.216, 14.084], [5.467, 3.713, 11.357], [2.056, 1.378, 9.044], [3.208, 9.431, 12.209], [9.436, 8.472, 10.005], [1.713, 9.98, 14.247], [6.665, 6.797, 10.44], [5.569, 7.647, 12.918], [10.089, 4.524, 10.614], [4.683, 5.411, 14.126], [1.498, 8.148, 5.446], [10.365, 4.466, 9.033], [8.28, 3.12, 14.582], [6.758, 9.815, 5.815], [2.825, 8.132, 7.656], [6.133, 3.225, 9.969], [8.307, 6.558, 8.326], [2.994, 7.885, 6.049], [3.884, 8.354, 10.005], [2.654, 0.329, 10.092], [4.317, 6.721, 13.259], [8.932, 0.849, 6.865], [8.866, 8.429, 12.508], [9.318, 9.075, 5.548], [3.603, 5.219, 7.126], [0.397, 2.699, 7.118], [4.455, 2.186, 7.513], [5.073, 0.924, 6.676], [7.833, 7.463, 14.733], [0.64, 5.547, 11.354], [5.297, 2.321, 8.912], [10.45, 8.149, 7.655], [1.056, 3.74, 8.227], [5.055, 0.191, 10.711], [9.045, 8.014, 8.485], [8.076, 9.159, 7.907], [2.649, 5.577, 24.118], [4.864, 0.004, 15.705], [9.645, 5.576, 24.114], [9.666, 8.452, 18.769], [7.86, 9.667, 18.604], [4.449, 5.686, 20.054], [8.382, 1.752, 18.184], [7.913, 0.603, 19.983], [9.638, 2.767, 24.174], [2.644, 0.326, 24.124], [0.896, 1.618, 23.752], [0.9, 0.364, 22.168], [0.8, 4.256, 15.396], [9.652, 9.456, 22.654], [9.65, 0.328, 24.125], [0.895, 3.091, 22.365], [4.397, 6.866, 23.75], [9.656, 1.76, 20.402], [8.724, 10.27, 14.906], [6.146, 8.016, 24.177], [7.844, 5.755, 20.045], [6.142, 0.326, 24.11], [2.57, 8.393, 18.864], [7.905, 0.359, 22.168], [2.648, 4.204, 22.646], [9.572, 6.957, 20.256], [2.555, 4.408, 20.43], [2.931, 1.731, 19.613], [9.645, 3.207, 18.989], [4.564, 9.872, 18.382], [9.642, 4.202, 22.648], [7.883, 5.613, 22.168], [0.854, 5.941, 20.105], [4.502, 0.545, 20.091], [0.679, 4.587, 18.583], [6.14, 4.206, 22.65], [2.649, 2.768, 24.174], [6.182, 6.964, 20.262], [2.647, 8.018, 24.176], [4.358, 7.139, 18.586], [2.694, 9.76, 20.471], [6.098, 1.639, 19.651], [7.901, 8.337, 22.365], [0.764, 2.066, 18.386], [6.142, 5.574, 24.128], [9.694, 9.754, 20.454], [4.385, 0.357, 22.162], [9.832, 8.818, 16.837], [6.148, 9.448, 22.647], [6.14, 2.766, 24.174], [0.931, 7.304, 18.556], [4.398, 8.333, 22.357], [9.385, 3.393, 15.81], [4.392, 1.617, 23.744], [2.403, 3.476, 18.579], [4.394, 3.081, 22.349], [6.159, 4.488, 20.511], [7.896, 6.866, 23.752], [0.9, 8.337, 22.355], [0.901, 5.614, 22.163], [7.89, 3.086, 22.355], [0.954, 0.664, 20.013], [0.9, 6.87, 23.746], [2.649, 9.454, 22.648], [4.401, 5.61, 22.166], [6.254, 8.332, 18.792], [4.263, 4.334, 18.46], [9.587, 4.455, 20.584], [7.892, 1.62, 23.746], [9.652, 8.016, 24.177], [8.091, 4.446, 18.434], [6.122, 9.678, 20.506], [7.137, 1.992, 10.486], [6.639, 9.61, 14.387], [8.136, 5.875, 16.276], [5.72, 8.285, 16.705], [7.899, 7.131, 18.353], [2.393, 4.265, 16.59], [0.923, 9.868, 18.558], [2.652, 6.945, 20.349], [6.947, 2.484, 15.271], [10.411, 5.969, 15.622], [1.08, 1.859, 15.348], [7.486, 6.458, 12.551], [4.135, 6.008, 16.424], [6.37, 3.054, 17.653], [5.203, 2.969, 13.491], [1.541, 4.934, 13.695], [6.064, 4.984, 16.552], [9.88, 0.676, 16.569], [9.947, 8.289, 14.638], [7.883, 4.565, 13.97]]}, "notes_on_the_results": {"known_limit": "Where our DFT code holds a lanthanide's 4f shell in the core, it uses pslibrary's PAW files with an added f projector. That projector was set by agreement with VASP, so a repeat in VASP isn't wholly independent. "}, "run_times": ["melt and quench of 2 cells with the learned potential PET-MAD, 64 runs (164 atoms): 2,869 to 5,592 s each on 4 vCPUs (AMD EPYC, Intel Xeon).", "r²SCAN relaxation in our DFT code, 127 runs (164 atoms): 146 to 1,504 s each on 16 vCPUs (AMD EPYC, Intel Xeon).", "HSE06 single point in our DFT code, 4 runs (164 atoms): 504 to 680 s each on 16 vCPUs (AMD EPYC, Intel Xeon)."]}